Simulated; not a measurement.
{"formula": "HfTaFe2", "space_group": "P4/mmm", "property": "relaxed structure and formation energy", "method": {"name": "r²SCAN", "program": "our DFT code", "known_error": "On magnetic metals in our tests, it missed measured formation enthalpies by 0.08 eV per atom and volumes by 2% on average. Its competing phases and elements may have used any of our builds. Put on one zero, their energies agreed within 0.13 meV per atom in nine of ten, but about one magnetic run in fifty ended in another state."}, "notes": ["A learned potential took the relaxation's first steps, and DFT finished it. No distortion of lower symmetry was looked for, except any that an order of spins or orbitals brings, so the crystal may be unstable against one.", "The values with spin–orbit coupling rest on a further run, with no atom moved and the spins started along c. All the others leave it out. In our tests on six compounds, our DFT code and VASP differed by 0.01 eV per atom on average in the coupling's effect on the formation energy.", "The hull is built from a list of measured and predicted phases of these elements, in the same method. Most of those were relaxed by a learned potential and then loosely by DFT, which in a few left the potential's cell as it was.", "In our tests the cohesive energies of 22 transition metals missed by 0.4 eV per atom on average, and a compound carries its elements' errors in proportion.", "The states at the Fermi level are averaged over about 0.1 eV.", "The formation energy is relative to hcp Hf, bcc Ta and ferromagnetic bcc Fe.", "r²SCAN puts the magnetic metals Cr, Fe and Co too low in energy beside many of their compounds, so one that has been made can seem unstable, most of all where that element is among its competing phases. In our tests, the formation energies of CoSb, Co₂P, Zr₂Co, HfCo₂, FeGe, FeSi and Cr₃Si lay about 0.1 to 0.2 eV per atom above measured ones, but those of Pt's alloys with Cr or Fe (CrPt₃, FePt, FePt₃ and Fe₃Pt) lay about as far below.", "r²SCAN can give a metal moments that are too large, or that the real one lacks, and can choose the wrong order."], "caution": "Some of these results are doubtful; see the notes after them.", "structure": {"cell": {"a": 3.08, "c": 6.284}, "sites": [["Hf", "1a", 0, 0, 0], ["Ta", "1b", 0, 0, 0.5], ["Fe", "2h", 0.5, 0.5, 0.2638]], "relaxed_in": "r²SCAN", "before_relaxation": {"source": "a calculated one from the Alexandria database", "space_group": "P4/mmm", "cell": {"a": 3.092, "c": 6.231}, "sites": [["Hf", "1a", 0, 0, 0], ["Ta", "1b", 0, 0, 0.5], ["Fe", "2h", 0.5, 0.5, 0.2624]]}}, "values": {"formation_energy_eV_per_atom": -0.091, "energy_above_hull_meV_per_atom": 103, "cohesive_energy_eV_per_atom": 6.0, "band_gap_eV": 0.0, "states_at_fermi_level_per_eV_per_atom": 0.59, "unenhanced_sommerfeld_coefficient_mJ_per_K2_per_mol_of_atoms": 1.39, "density_g_per_cm3": 13.12, "volume_Å3_per_atom": 14.9, "magnetic_order": "antiferromagnetic", "kind_of_order_is_decided_in_this_method": true, "net_moment_μB_per_formula_unit": 0.0, "formation_energy_with_spin_orbit_eV_per_atom": -0.106, "band_gap_with_spin_orbit_eV": 0.0, "states_at_fermi_level_with_spin_orbit_per_eV_per_atom": 0.6, "dimensions_of_bonding": 3, "is_polar": false, "nearest_neighbours_Å": {"Ta–Fe": 2.64, "Hf–Fe": 2.74}, "neighbours": {"Hf": "8 Fe at 2.74 Å, 4 Hf at 3.08 Å and 2 Ta at 3.14 Å", "Ta": "8 Fe at 2.64 Å, 4 Ta at 3.08 Å and 2 Hf at 3.14 Å", "Fe": "4 Ta at 2.64 Å, 4 Hf at 2.74 Å and 5 Fe (1 at 2.97 and 4 at 3.08 Å)"}, "lowest_mixture_of_other_formulas": [{"formula": "HfFe2", "space_group": "Fd-3m", "share_of_atoms": 0.75, "formation_energy_eV_per_atom": -0.256, "structure_is_from": "the Materials Project"}, {"formula": "Ta", "space_group": "P-42_1m", "share_of_atoms": 0.25, "formation_energy_eV_per_atom": -0.01, "lies_below_the_elements_reference": true, "structure_is_from": "the Materials Project"}], "energy_above_that_mixture_meV_per_atom": 103}, "notes_on_the_results": {"notes": ["Another structure of this formula, one built by analogy in space group Fm-3m, lies 11 meV per atom above the crystal.", "In its magnetic order, a distortion strains the crystal by up to 1.1%, which is averaged out in the structure that is given."]}, "run_times": {"relaxation_and_ground_state": ["The learned potential PET-OMat, first guess at the structure, which DFT may not use (4 atoms): 16 s on 4 vCPUs (AMD EPYC).", "Our DFT code, r²SCAN single point, 4 runs (4 atoms, spin-polarised): from 12 s (144 k-points) to 23 s (800 k-points, light settings) on 4 vCPUs (AMD EPYC), summing to 75 s.", "Our DFT code, r²SCAN relaxation, 2 runs (4 atoms, spin-polarised): 19 s (576 k-points, 6 steps) and 21 s (512 k-points, 7 steps) on 4 vCPUs (AMD EPYC).", "Our DFT code, r²SCAN relaxation, 6 runs (spin-polarised): from 13 s (8 atoms, 288 k-points, 5 steps) to 49 s (8 atoms, 1,792 k-points, 4 steps) on 16 vCPUs (AMD EPYC), summing to 2.4 min.", "Our DFT code, r²SCAN single point, 21 runs (light settings): from 7 s (4 atoms, 810 k-points) to 29 s (8 atoms, 400 k-points, spin-polarised) on 4 vCPUs (AMD EPYC), summing to 6.2 min.", "Our DFT code, r²SCAN single point, 2 runs (spin-polarised): 24 s (16 atoms, 256 k-points, light settings) and 40 s (8 atoms, 1,792 k-points) on 16 vCPUs (AMD EPYC).", "Our DFT code, r²SCAN single point with band energies (8 atoms, 1,792 k-points, bands at 318 k-points, spin-polarised): 54 s on 16 vCPUs (AMD EPYC).", "Our DFT code, r²SCAN single point with density of states (8 atoms, 225 k-points, 1,800-point k-mesh for the density of states, spin-polarised): 16 s on 16 vCPUs (AMD EPYC).", "Our DFT code, r²SCAN+SOC single point with density of states (8 atoms, 225 k-points, 1,800-point k-mesh for the density of states): 58 s on 16 vCPUs (AMD EPYC).", "Together these used 2.1 vCPU-hours."]}}